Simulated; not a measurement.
{"material": "amorphous Y₀.₉B₀.₁O₁.₅ on GaN", "family": "amorphous insulators on GaN and silicon carbide", "design": {"channel": "GaN", "host": "Y", "guest": "B", "share": 0.1, "nitrogen": 0}, "what": "one cell of amorphous Y₀.₉B₀.₁O₁.₅", "formula": "Y36B4O60", "method": "Quenched from the melt with the learned potential PET-MAD, which also gave the vibrations, and relaxed with its cell in r²SCAN (our DFT code). The gap with vibrations is from one snapshot, so its difference from the gap at rest is noisy. A gap is at Γ. It passes over one filled level for every 20 anions, and up to as many empty ones that are spread over fewer than ten atoms. The optical permittivity is from r²SCAN in VASP.", "check_against_measurements": {"summary": "Barriers for holes were compared with 18 photoemission values from three groups, mostly of simple oxides on GaN. A change of insulator within one group's values was 0.63 eV off, against 1.03 eV for predicting no change, but among the metal oxides alone it was hardly better than predicting no change. Barriers for electrons failed the same check (1.6 eV off, no better than no change), and oxynitrides, the interface's own dipole and the other properties are unchecked.", "properties": {"barrier for holes": {"bar": "missed, with an error in a change of 0.63 eV, where 0.5 was allowed and predicting no change gives 1.03", "least_change_taken_as_resolved": "0.65 eV"}}, "failed": {"barrier for electrons": "an error in a change of 1.63 eV, against a bar of 0.50 and 1.60 for predicting no change"}}, "known_limit": "Against 12 measured cases on GaN and SiC, ten of this method's conduction edges were within about 0.8 eV, as often high as low. MgO's was about 3 eV too low, and that of an oxide of Al and Ti 1.5 eV too high. So a change in the barrier for electrons between insulators was no better than predicting none.", "caveats": ["By our own rule, a cell is partly crystallised if its cations' strongest Bragg peak is over half a perfect crystal's. Glassy ones have 0.15 to 0.4 of it, and some lie between.", "The hybrid's gaps of these glasses can miss those of real films by about 2 eV either way. Silica's is 9.9 eV against a measured 8.9 (Afanas'ev and Stesmans, 2000), and MgO's barriers on GaN are 2.3 eV for holes and 0.1 for electrons, against a measured 1.2 and 2.8 (Supardan and colleagues, 2019)."], "quench_ps": 13.8, "partly_crystallised": false, "density_g_cm3": 4.947, "optical_permittivity_zz": 3.771, "gap_ev": {"r2scan": 4.284, "hse06": 5.27, "dielectric_dependent_pbe0": 6.142, "dielectric_dependent_pbe0_with_vibrations": 5.961}, "cations": {"B": {"anions_around": 3.0, "median_bond_angstrom": 1.376}, "Y": {"anions_around": 6.472, "median_bond_angstrom": 2.306}}, "largest_force_left_ev_angstrom": 0.045, "structure_from_learned_potential": {"lattice_angstrom": [[11.209, 0.0, 0.0], [0.0, 11.209, 0.0], [0.0, 0.0, 11.209]], "sites_fractional": [["Y", 0.0758, 0.4611, 0.679], ["Y", 0.1224, 0.6832, 0.4184], ["O", 0.6783, 0.954, 0.8278], ["B", 0.9678, 0.1905, 0.5491], ["Y", 0.6538, 0.4805, 0.249], ["O", 0.7883, 0.6792, 0.6829], ["Y", 0.015, 0.9626, 0.4621], ["Y", 0.8314, 0.8676, 0.9378], ["O", 0.6996, 0.7115, 0.8929], ["O", 0.2102, 0.0334, 0.1569], ["Y", 0.0758, 0.8905, 0.1199], ["O", 0.9563, 0.5035, 0.0399], ["Y", 0.4567, 0.2599, 0.2427], ["Y", 0.1048, 0.3985, 0.1529], ["O", 0.7246, 0.1421, 0.1089], ["O", 0.0004, 0.5554, 0.5233], ["O", 0.9026, 0.1848, 0.8255], ["Y", 0.2984, 0.654, 0.1678], ["O", 0.1268, 0.3388, 0.3616], ["O", 0.1277, 0.8313, 0.5708], ["Y", 0.0617, 0.0584, 0.798], ["Y", 0.3763, 0.5952, 0.6559], ["Y", 0.2928, 0.4359, 0.4081], ["O", 0.9445, 0.2563, 0.2172], ["O", 0.888, 0.5082, 0.2401], ["O", 0.198, 0.1124, 0.6681], ["O", 0.2699, 0.9942, 0.8746], ["O", 0.1919, 0.0302, 0.4178], ["Y", 0.7944, 0.5407, 0.846], ["O", 0.5796, 0.46, 0.864], ["Y", 0.6239, 0.791, 0.7157], ["O", 0.2026, 0.7645, 0.0321], ["B", 0.5882, 0.435, 0.744], ["O", 0.9531, 0.1675, 0.4274], ["B", 0.8668, 0.5263, 0.1207], ["Y", 0.613, 0.3372, 0.517], ["Y", 0.2703, 0.1575, 0.009], ["Y", 0.3393, 0.2481, 0.6628], ["O", 0.935, 0.3969, 0.7931], ["Y", 0.3215, 0.9375, 0.2934], ["O", 0.2198, 0.5081, 0.0469], ["O", 0.6966, 0.4365, 0.6891], ["Y", 0.7832, 0.1571, 0.3075], ["Y", 0.9637, 0.7558, 0.661], ["Y", 0.121, 0.1601, 0.2878], ["Y", 0.3426, 0.8047, 0.9067], ["O", 0.4862, 0.4165, 0.6757], ["O", 0.6423, 0.2931, 0.3099], ["O", 0.6819, 0.9224, 0.5871], ["O", 0.3058, 0.6327, 0.4808], ["O", 0.6989, 0.1671, 0.5209], ["O", 0.5659, 0.6524, 0.57], ["O", 0.7202, 0.8575, 0.1067], ["O", 0.4161, 0.8861, 0.4617], ["O", 0.4251, 0.6427, 0.0045], ["O", 0.9988, 0.6177, 0.7864], ["O", 0.4612, 0.5209, 0.3125], ["Y", 0.4972, 0.0455, 0.8435], ["Y", 0.6192, 0.2769, 0.9752], ["O", 0.621, 0.1871, 0.8016], ["O", 0.1752, 0.5496, 0.2833], ["Y", 0.0859, 0.6279, 0.9557], ["O", 0.0958, 0.2451, 0.0091], ["O", 0.9546, 0.0884, 0.6164], ["O", 0.9776, 0.0059, 0.9888], ["O", 0.8047, 0.332, 0.9376], ["Y", 0.5957, 0.7133, 0.0541], ["Y", 0.3746, 0.4622, 0.938], ["O", 0.2511, 0.4206, 0.6027], ["O", 0.9367, 0.9091, 0.7682], ["O", 0.4469, 0.0727, 0.644], ["O", 0.5233, 0.3908, 0.1026], ["O", 0.2704, 0.2752, 0.1867], ["O", 0.1787, 0.7979, 0.2747], ["O", 0.9874, 0.3035, 0.5828], ["O", 0.4801, 0.137, 0.029], ["O", 0.3456, 0.278, 0.8602], ["O", 0.4702, 0.0689, 0.2828], ["Y", 0.7594, 0.6267, 0.5028], ["Y", 0.9123, 0.1805, 0.039], ["O", 0.4997, 0.886, 0.982], ["O", 0.4106, 0.7962, 0.7221], ["O", 0.9574, 0.9709, 0.2707], ["O", 0.6938, 0.9833, 0.3211], ["Y", 0.296, 0.9455, 0.6096], ["O", 0.6768, 0.68, 0.3259], ["Y", 0.9481, 0.397, 0.4034], ["Y", 0.7579, 0.0781, 0.6986], ["Y", 0.4858, 0.703, 0.3971], ["B", 0.8808, 0.3045, 0.8438], ["O", 0.7527, 0.4496, 0.4364], ["O", 0.9111, 0.7811, 0.4516], ["O", 0.2585, 0.5813, 0.8106], ["O", 0.4248, 0.2876, 0.4517], ["Y", 0.8049, 0.8341, 0.2803], ["O", 0.9554, 0.7563, 0.0403], ["O", 0.751, 0.5536, 0.0826], ["Y", 0.5615, 0.0243, 0.4741], ["Y", 0.5834, 0.999, 0.1346], ["O", 0.443, 0.7884, 0.2196]]}, "structure_after_r2scan": {"lattice_angstrom": [[10.954, 0.184, -0.052], [0.184, 11.329, -0.071], [-0.052, -0.071, 11.373]], "sites_fractional": [["Y", 0.0559, 0.4531, 0.6584], ["Y", 0.1138, 0.6826, 0.4161], ["O", 0.6729, 0.9495, 0.8232], ["B", 0.9538, 0.1873, 0.5443], ["Y", 0.6465, 0.4791, 0.2482], ["O", 0.7985, 0.6701, 0.6876], ["Y", 0.017, 0.9625, 0.4566], ["Y", 0.8275, 0.8743, 0.9379], ["O", 0.6976, 0.7125, 0.8937], ["O", 0.2053, 0.0349, 0.1587], ["Y", 0.0739, 0.8913, 0.1177], ["O", 0.9508, 0.5148, 0.0277], ["Y", 0.4579, 0.2586, 0.2449], ["Y", 0.103, 0.4043, 0.1504], ["O", 0.7258, 0.1359, 0.1034], ["O", 0.9826, 0.5482, 0.5043], ["O", 0.9076, 0.1907, 0.822], ["Y", 0.3014, 0.6525, 0.1736], ["O", 0.126, 0.3424, 0.3704], ["O", 0.1278, 0.8391, 0.5727], ["Y", 0.0634, 0.0571, 0.7966], ["Y", 0.3775, 0.5934, 0.6583], ["Y", 0.2905, 0.4407, 0.4133], ["O", 0.9492, 0.2509, 0.2161], ["O", 0.8923, 0.4959, 0.227], ["O", 0.1977, 0.1231, 0.6754], ["O", 0.2648, 0.9951, 0.8789], ["O", 0.194, 0.0329, 0.4219], ["Y", 0.7818, 0.5351, 0.8563], ["O", 0.5828, 0.4548, 0.8613], ["Y", 0.627, 0.7893, 0.713], ["O", 0.2065, 0.7632, 0.0363], ["B", 0.5916, 0.4273, 0.7424], ["O", 0.9519, 0.1643, 0.4228], ["B", 0.8636, 0.5254, 0.113], ["Y", 0.617, 0.3353, 0.5147], ["Y", 0.2681, 0.1581, 0.0118], ["Y", 0.341, 0.2526, 0.6762], ["O", 0.9386, 0.4032, 0.8011], ["Y", 0.3198, 0.9354, 0.2951], ["O", 0.2199, 0.5093, 0.0475], ["O", 0.7022, 0.4274, 0.6904], ["Y", 0.7885, 0.1437, 0.2964], ["Y", 0.9675, 0.7635, 0.6634], ["Y", 0.1279, 0.1661, 0.293], ["Y", 0.3469, 0.795, 0.9092], ["O", 0.4876, 0.4114, 0.6742], ["O", 0.6508, 0.2893, 0.307], ["O", 0.6849, 0.9172, 0.5845], ["O", 0.3016, 0.634, 0.4851], ["O", 0.6971, 0.1626, 0.5249], ["O", 0.5641, 0.6489, 0.5752], ["O", 0.728, 0.8582, 0.1116], ["O", 0.4176, 0.8872, 0.4632], ["O", 0.4352, 0.6377, 0.0262], ["O", 0.0463, 0.6211, 0.7606], ["O", 0.4563, 0.5271, 0.3099], ["Y", 0.4903, 0.0357, 0.8425], ["Y", 0.6153, 0.2656, 0.9734], ["O", 0.6163, 0.1786, 0.804], ["O", 0.1739, 0.5506, 0.2833], ["Y", 0.0936, 0.6284, 0.9455], ["O", 0.0941, 0.2544, 0.0076], ["O", 0.9514, 0.0864, 0.6102], ["O", 0.9775, 0.0085, 0.9862], ["O", 0.8037, 0.3321, 0.938], ["Y", 0.6027, 0.7175, 0.0606], ["Y", 0.3863, 0.4656, 0.9484], ["O", 0.2477, 0.4276, 0.6109], ["O", 0.9275, 0.9161, 0.7674], ["O", 0.4466, 0.0777, 0.6423], ["O", 0.521, 0.384, 0.1023], ["O", 0.2664, 0.2756, 0.1884], ["O", 0.171, 0.8006, 0.2803], ["O", 0.9563, 0.3015, 0.5769], ["O", 0.4782, 0.1308, 0.028], ["O", 0.351, 0.2808, 0.8682], ["O", 0.4624, 0.0704, 0.2826], ["Y", 0.7695, 0.6234, 0.5046], ["Y", 0.9157, 0.1829, 0.036], ["O", 0.5009, 0.8831, 0.9886], ["O", 0.4182, 0.819, 0.7273], ["O", 0.9471, 0.9679, 0.2699], ["O", 0.6876, 0.983, 0.3214], ["Y", 0.2971, 0.9511, 0.609], ["O", 0.6786, 0.6793, 0.3312], ["Y", 0.9353, 0.3862, 0.3905], ["Y", 0.7565, 0.0726, 0.6985], ["Y", 0.4848, 0.7038, 0.4035], ["B", 0.8845, 0.3087, 0.8455], ["O", 0.7425, 0.4537, 0.4307], ["O", 0.9158, 0.7802, 0.4524], ["O", 0.3011, 0.6075, 0.8301], ["O", 0.4293, 0.2959, 0.4433], ["Y", 0.8001, 0.8321, 0.2887], ["O", 0.9628, 0.7599, 0.0184], ["O", 0.7424, 0.5542, 0.0834], ["Y", 0.561, 0.0255, 0.4753], ["Y", 0.5786, 0.9968, 0.1356], ["O", 0.4438, 0.7895, 0.2272]]}, "run_times": ["r²SCAN and HSE06 on the channel's crystal in our DFT code (4 atoms): 11 s on 16 vCPUs (Intel Xeon).", "melt, quench and vibrations of the glass with PET-MAD, 6 runs (100 atoms): 1,810 to 1,949 s each on 4 vCPUs (AMD EPYC).", "r²SCAN relaxation of the glass in our DFT code, 6 runs (100 atoms): 137 to 576 s each on 16 vCPUs (Intel Xeon).", "levels of the glass in our DFT code, once with HSE06 and twice with dielectric-dependent PBE0, 6 runs (100 atoms): 255 to 721 s each on 16 vCPUs (Intel Xeon).", "melt and quench of the insulator on the channel with PET-MAD, 10 runs (282 atoms): 1,181 to 2,729 s each on 16 vCPUs (AMD EPYC).", "r²SCAN relaxation of the stack in our DFT code, 10 runs (372 atoms): 343 to 1,846 s each on 16 vCPUs (Intel Xeon)."]}